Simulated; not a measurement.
{"material": "amorphous SiO₂/largely crystalline HfO₂ with an oxide layer of 75% Gd and 25% Lu", "family": "dipole layers between amorphous silica and largely crystalline hafnia", "design": {"dopant": "Gd", "codopant": "Lu", "share": 25}, "added_cations_1e14_per_cm2": {"Gd": 5.44, "Lu": 1.81}, "method": "Learned potentials made this structure. NEP89 quenched the two films, and PET-MAD relaxed them, and then, with every mass set to 25 u, melted the middle of the stack at 5000 K, held it at 3200 K for 4.5 ps, cooled it to 1400 K in 9 ps and then to 100 K, and relaxed it. r²SCAN in VASP at 420 eV (PAW, Γ point, dipole correction) then relaxed it for up to 12 steps, towards 0.12 eV/Å. Atoms tagged 0 stayed where the potentials put them, and those tagged 2 moved as one body. A threshold shift is the vacuum step of a blank, which is the same stack with a layer of HfO₂, less this stack's. The learned potential is poor for open 4f shells, so it melted Y in place of Gd, and only the DFT relaxation tells the two apart. There Gd is trivalent, with its 4f electrons held in the core, so their levels are left out of the gap. Our DFT code has no PAW file of Eu, Gd or Yb with 4f in the core, so VASP calculated these cells. The undoped ones are our DFT code's.", "check_against_measurements": "This method missed its check: for six elements, differences between mean shifts were 0.32 V off, where 0.25 was allowed and predicting no change gives 0.44. That supports a large change's direction, and not its size. The other quantities are unchecked. Measured with Gd alone, in other stacks: about −0.35 V from a cap of unknown dose, though +0.11 V without the gate's silicon overlayer (Caraveo-Frescas et al., Applied Physics Letters, 2012). No measured shift was compared for Lu.", "limits": "There is no silicon channel, gate metal or fixed charge, and the layer was put at the interface by hand. The potentials have no explicit long-range electrostatics. PET-MAD's energies favour large dipoles more than r²SCAN's do, so it probably exaggerates differences between layers. The slab's free faces can set its gap. The melt's height is fixed by an assumed volume for each oxide, which the added thickness mostly repeats.", "note": "This is one small glass. Its step scatters from glass to glass by 0.6 to 1.2 V, depending on the layer, so only the mean of many is a prediction. A state's shares are of its weight inside VASP's PAW spheres, and another division would give other shares.", "zero_of_the_shifts": "The blank only adds HfO₂ to HfO₂, which should shift nothing, yet its vacuum step lies 0.26 ± 0.05 V from that of the stack with no layer, for an unknown cause. So the zero of these shifts is unsure by about that much, and those from the blank were mostly more negative than the measured ones.", "threshold_shift_of_all_cells_V": {"mean": -0.464, "standard_error": 0.085, "cells": 128, "mean_from_the_stack_with_no_layer": -0.2}, "r2SCAN": {"vacuum_step_hafnia_less_silica_eV": -0.148, "slab_gap_eV": 4.13, "highest_filled_state_shares": {"O": 0.92, "Si": 0.0, "Hf": 0.07, "Gd": 0.01, "Lu": 0.0}, "lowest_empty_state_shares": {"O": 0.14, "Si": 0.0, "Hf": 0.79, "Gd": 0.07, "Lu": 0.0}, "threshold_shift_V": -0.306, "largest_force_left_eV_per_angstrom": 0.177, "dopants": {"Gd": {"effective_coordination_number": 5.14, "oxygen_bond_angstrom": 2.284, "share_of_its_oxygens_on_Si": 0.33, "share_of_its_oxygens_on_Hf": 0.7}, "Lu": {"effective_coordination_number": 4.7, "oxygen_bond_angstrom": 2.124, "share_of_its_oxygens_on_Si": 0.33, "share_of_its_oxygens_on_Hf": 0.56}}, "Si_O_Si_bridges": 43, "oxygens_on_one_Si": 10, "O_O_bonds": 0}, "structure_from_the_learned_potentials": {"cell_angstrom": [10.5, 10.5, 30.0], "elements": "O O Si Si Si O O O Si O O Si O O Si O Si O Si Si O O O O O Si O Si O O O O Si O Si Si O O Si O O O O Si O O O O O O Si O O Si O O O O O O Si O Si O Si Si O O O Si Si O O O O O O O Hf O O Hf O Hf O Hf Hf O Hf O Hf Hf O O Hf O O O Hf O O O O O O Hf O O Hf O O Hf O O Hf O Hf O Hf O Hf Hf Hf O Hf O Hf O O O Hf O O O O O O O O O Hf O O Hf O Gd O O O O O Gd Gd O O Gd Gd O O O Lu Lu Gd O", "tags": "11100011100110011011101000011110000000100010011110101111001111101011100022111121112122111221121122212221122111211111211112212211121212112211111211111111111111111111", "positions_angstrom": [[5.219, 8.826, 11.044], [10.023, 0.587, 10.859], [0.262, 5.636, 11.195], [5.177, 0.056, 7.205], [10.236, 8.836, 7.591], [8.065, 0.122, 8.904], [1.672, 0.309, 15.746], [3.675, 0.338, 10.54], [7.293, 1.254, 12.428], [1.141, 4.42, 7.984], [4.697, 5.555, 6.024], [9.261, 3.426, 12.249], [7.951, 2.604, 11.788], [2.021, 5.082, 5.62], [1.091, 3.98, 6.418], [8.857, 0.082, 15.93], [5.598, 7.898, 12.33], [6.965, 6.523, 7.168], [9.138, 10.059, 9.974], [4.648, 4.126, 9.62], [0.999, 6.139, 9.838], [5.476, 10.496, 8.768], [8.072, 6.813, 9.572], [4.266, 1.364, 6.806], [8.49, 2.088, 7.175], [3.159, 6.142, 6.15], [2.283, 10.496, 5.834], [5.196, 10.321, 10.373], [1.332, 5.237, 12.347], [2.05, 2.325, 10.868], [5.444, 4.402, 11.025], [9.384, 10.019, 6.795], [2.674, 8.983, 6.348], [4.204, 9.258, 6.926], [2.622, 1.268, 6.818], [8.585, 3.684, 6.831], [8.774, 4.814, 8.012], [2.877, 6.382, 7.737], [2.939, 1.589, 9.773], [6.706, 0.15, 6.599], [2.934, 7.616, 5.466], [1.292, 8.655, 7.18], [2.544, 8.651, 14.535], [8.154, 0.487, 7.326], [1.854, 2.555, 6.24], [8.389, 9.049, 10.971], [3.236, 4.907, 9.763], [8.584, 0.357, 12.938], [7.678, 4.515, 15.742], [9.471, 7.399, 7.398], [7.915, 5.309, 14.321], [7.084, 4.106, 6.241], [7.048, 7.225, 12.006], [10.107, 0.671, 12.473], [6.271, 0.649, 11.329], [4.608, 6.562, 12.428], [10.009, 3.853, 5.985], [5.543, 4.683, 8.388], [5.006, 9.875, 16.384], [9.71, 6.813, 11.633], [8.325, 7.437, 11.039], [6.534, 5.054, 13.458], [2.015, 10.194, 14.292], [2.164, 1.002, 8.378], [5.208, 4.999, 12.527], [2.068, 5.464, 8.801], [9.842, 4.283, 11.023], [4.215, 2.583, 9.371], [6.627, 1.571, 13.86], [8.352, 6.4, 8.03], [6.032, 5.204, 6.914], [10.206, 9.215, 9.171], [9.192, 3.34, 22.889], [1.686, 10.201, 22.27], [8.882, 1.739, 20.687], [5.552, 4.367, 17.647], [2.086, 3.998, 14.969], [1.326, 6.422, 18.482], [3.129, 8.601, 22.719], [10.138, 2.406, 16.425], [8.481, 6.762, 14.594], [8.043, 0.352, 19.294], [9.771, 8.684, 24.534], [5.784, 3.742, 21.733], [1.717, 1.606, 24.195], [2.898, 1.564, 22.532], [4.914, 7.893, 15.7], [4.797, 5.672, 21.764], [5.588, 2.414, 18.329], [3.946, 3.383, 22.685], [8.504, 1.421, 22.685], [1.048, 9.99, 20.234], [8.848, 6.723, 17.954], [6.628, 4.757, 23.43], [5.827, 10.365, 21.609], [0.642, 3.478, 19.097], [9.583, 7.034, 22.648], [7.03, 7.747, 24.46], [5.754, 6.621, 23.509], [2.3, 1.482, 20.579], [9.697, 10.176, 22.394], [1.322, 3.556, 22.396], [1.798, 8.652, 24.349], [6.444, 1.939, 22.296], [5.487, 8.667, 13.783], [0.444, 6.927, 24.109], [1.54, 6.816, 22.41], [6.204, 1.017, 19.892], [8.246, 7.659, 19.69], [2.521, 5.157, 20.558], [1.71, 5.031, 24.418], [4.002, 9.943, 18.208], [9.808, 5.465, 20.717], [0.078, 8.842, 16.817], [0.046, 0.442, 16.886], [7.619, 9.358, 20.802], [8.537, 5.244, 22.65], [7.383, 1.533, 17.772], [9.308, 3.615, 19.957], [2.023, 9.699, 18.498], [0.959, 6.598, 20.422], [2.841, 5.177, 22.71], [0.329, 3.389, 24.09], [2.817, 3.866, 17.64], [8.2, 8.544, 23.055], [9.713, 1.424, 24.377], [1.656, 7.736, 17.104], [7.592, 4.239, 21.007], [5.312, 2.284, 16.108], [7.197, 10.337, 23.053], [2.626, 3.314, 19.553], [9.733, 5.215, 24.43], [3.711, 7.933, 17.45], [5.214, 8.392, 22.272], [7.336, 6.924, 21.956], [10.344, 8.321, 20.142], [3.759, 6.767, 23.77], [4.125, 0.025, 22.957], [2.576, 8.244, 20.74], [7.952, 9.103, 18.315], [7.219, 5.491, 17.589], [10.181, 0.384, 18.931], [4.726, 3.343, 20.003], [0.505, 10.274, 23.983], [3.881, 1.42, 18.298], [8.563, 8.276, 16.244], [8.367, 3.989, 18.328], [3.095, 0.82, 13.716], [10.383, 2.288, 12.792], [4.899, 9.315, 19.822], [0.715, 10.297, 13.247], [4.66, 7.126, 20.135], [2.289, 6.244, 14.048], [6.57, 6.601, 19.26], [4.054, 6.164, 15.294], [8.002, 2.196, 15.811], [2.203, 2.99, 12.907], [6.523, 7.173, 16.46], [1.093, 6.361, 15.817], [9.006, 4.3, 13.577], [4.109, 4.098, 15.913], [4.952, 0.714, 14.773], [0.813, 4.283, 16.841], [4.094, 4.104, 13.29]]}, "structure_after_r2SCAN": {"cell_angstrom": [10.5, 10.5, 30.0], "elements": "O O Si Si Si O O O Si O O Si O O Si O Si O Si Si O O O O O Si O Si O O O O Si O Si Si O O Si O O O O Si O O O O O O Si O O Si O O O O O O Si O Si O Si Si O O O Si Si O O O O O O O Hf O O Hf O Hf O Hf Hf O Hf O Hf Hf O O Hf O O O Hf O O O O O O Hf O O Hf O O Hf O O Hf O Hf O Hf O Hf Hf Hf O Hf O Hf O O O Hf O O O O O O O O O Hf O O Hf O Gd O O O O O Gd Gd O O Gd Gd O O O Lu Lu Gd O", "tags": "11100011100110011011101000011110000000100010011110101111001111101011100022111121112122111221121122212221122111211111211112212211121212112211111211111111111111111111", "positions_angstrom": [[5.1, 8.818, 10.9], [9.909, 0.667, 10.828], [0.09, 5.669, 10.997], [5.177, 0.056, 7.205], [10.236, 8.836, 7.591], [8.065, 0.122, 8.904], [1.327, 0.42, 15.732], [3.563, 0.361, 10.518], [7.033, 1.423, 12.371], [1.141, 4.42, 7.984], [4.697, 5.555, 6.024], [8.985, 3.606, 12.097], [7.688, 2.749, 11.676], [2.021, 5.082, 5.62], [1.091, 3.98, 6.418], [8.318, 0.407, 15.83], [5.404, 7.875, 12.192], [6.965, 6.523, 7.168], [9.122, 10.058, 9.97], [4.621, 4.121, 9.608], [0.915, 6.198, 9.704], [5.476, 10.496, 8.768], [8.037, 6.835, 9.548], [4.266, 1.364, 6.806], [8.49, 2.088, 7.175], [3.159, 6.142, 6.15], [2.283, 10.496, 5.834], [5.076, 10.337, 10.337], [1.152, 5.213, 12.111], [1.908, 2.395, 10.759], [5.355, 4.345, 11.041], [9.384, 10.019, 6.795], [2.674, 8.983, 6.348], [4.204, 9.258, 6.926], [2.622, 1.268, 6.818], [8.585, 3.684, 6.831], [8.774, 4.814, 8.012], [2.877, 6.382, 7.737], [2.863, 1.629, 9.76], [6.706, 0.15, 6.599], [2.934, 7.616, 5.466], [1.292, 8.655, 7.18], [2.216, 8.834, 14.406], [8.154, 0.487, 7.326], [1.854, 2.555, 6.24], [8.338, 9.081, 10.971], [3.213, 4.923, 9.773], [8.305, 0.512, 12.853], [7.585, 4.886, 15.628], [9.471, 7.399, 7.398], [7.665, 5.589, 14.151], [7.084, 4.106, 6.241], [6.884, 7.229, 11.882], [9.824, 0.84, 12.427], [6.067, 0.706, 11.311], [4.411, 6.554, 12.209], [10.009, 3.853, 5.985], [5.543, 4.683, 8.388], [4.387, 10.104, 16.11], [9.636, 6.874, 11.573], [8.216, 7.478, 11.018], [6.24, 5.158, 13.463], [1.679, 10.379, 14.254], [2.164, 1.002, 8.378], [4.964, 5.013, 12.487], [2.068, 5.464, 8.801], [9.596, 4.373, 10.814], [4.156, 2.593, 9.339], [6.339, 1.799, 13.771], [8.352, 6.4, 8.03], [6.032, 5.204, 6.914], [10.206, 9.215, 9.171], [8.337, 3.642, 22.585], [0.831, 10.502, 21.966], [8.07, 2.013, 20.404], [4.957, 4.63, 17.348], [1.532, 4.315, 14.748], [0.59, 6.711, 18.231], [2.274, 8.903, 22.414], [9.733, 2.593, 16.236], [8.133, 7.09, 14.307], [7.281, 0.601, 19.022], [8.916, 8.986, 24.229], [4.952, 4.051, 21.463], [0.862, 1.907, 23.891], [2.043, 1.866, 22.228], [4.287, 8.124, 15.438], [3.955, 5.968, 21.481], [4.875, 2.694, 18.099], [3.091, 3.684, 22.381], [7.649, 1.723, 22.38], [0.276, 10.227, 19.978], [8.177, 7.001, 17.77], [5.773, 5.058, 23.125], [4.982, 10.668, 21.318], [-0.114, 3.796, 18.883], [8.728, 7.336, 22.344], [6.175, 8.049, 24.156], [4.899, 6.922, 23.204], [1.529, 1.787, 20.276], [8.842, 10.477, 22.09], [0.467, 3.858, 22.091], [0.943, 8.954, 24.045], [5.589, 2.241, 21.995], [5.186, 8.662, 13.609], [-0.412, 7.229, 23.804], [0.685, 7.118, 22.106], [5.451, 1.297, 19.626], [7.47, 7.938, 19.452], [1.694, 5.46, 20.293], [0.854, 5.333, 24.114], [3.237, 10.249, 17.859], [8.971, 5.767, 20.439], [-0.542, 9.091, 16.512], [-0.446, 0.642, 16.748], [6.783, 9.618, 20.526], [7.682, 5.546, 22.346], [6.637, 1.77, 17.534], [8.545, 3.882, 19.742], [1.256, 9.989, 18.222], [0.126, 6.875, 20.143], [1.986, 5.479, 22.405], [-0.526, 3.691, 23.785], [2.117, 4.206, 17.436], [7.344, 8.845, 22.751], [8.858, 1.726, 24.073], [1.02, 8.012, 16.894], [6.766, 4.515, 20.715], [4.64, 2.583, 15.902], [6.342, 10.639, 22.749], [1.862, 3.636, 19.313], [8.878, 5.516, 24.126], [3.063, 8.18, 17.238], [4.359, 8.694, 21.967], [6.475, 7.222, 21.656], [9.544, 8.598, 19.883], [2.904, 7.069, 23.466], [3.27, 0.326, 22.652], [1.729, 8.56, 20.45], [7.206, 9.358, 18.063], [6.598, 5.78, 17.343], [9.427, 0.628, 18.701], [3.953, 3.671, 19.703], [-0.35, 10.576, 23.679], [3.18, 1.701, 18.008], [7.906, 8.607, 15.973], [7.661, 4.17, 18.079], [2.723, 0.994, 13.636], [10.076, 2.467, 12.69], [4.061, 9.666, 19.512], [0.366, 10.457, 13.258], [3.895, 7.431, 19.819], [1.65, 6.495, 13.842], [5.833, 6.882, 18.942], [3.454, 6.389, 15.033], [7.563, 2.542, 15.752], [1.911, 3.126, 12.809], [5.913, 7.338, 16.133], [0.463, 6.672, 15.588], [8.746, 4.607, 13.338], [3.463, 4.381, 15.733], [4.576, 1.044, 14.617], [0.095, 4.635, 16.633], [3.86, 4.112, 13.253]]}, "run_times": ["melt and quench of 2 cells with the learned potential PET-MAD, 64 runs (164 atoms): 1,991 to 5,593 s each on 4 vCPUs (AMD EPYC, Intel Xeon).", "r²SCAN relaxation in VASP, 128 runs (164 atoms): 2,190 to 6,919 s each on 16 vCPUs (AMD EPYC, Intel Xeon).", "a step, with no result as it stopped with an error, 8 runs: 3,705 to 4,633 s each on 16 vCPUs (AMD EPYC, Intel Xeon)."]}